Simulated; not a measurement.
{"title": "Co-reactant's ligand exchange, on hydroxylated α-Al₂O₃(0001), with 15.3 bridging OH per nm²: first CoCp₂ binds at O–H and loses Cp as CpH; and in this step H₂O replaces the grafted group's Cp with OH, releasing CpH", "sort": "co-reactant's ligand exchange", "process": "Steps of this sort occur in a co-reactant's half-cycle of atomic layer deposition. These molecules and this surface are one of many combinations that were calculated for comparison, and need not be a working process.", "equation": "O–Co(C₅H₅)* + H₂O → O–Co(OH)* + CpH", "notation": "A star marks what is bound to the surface. The atoms before a grafted atom count the surface's hydrogens that its ligands have taken, and it may be bonded to more. Cp is cyclopentadienyl.", "surface": "hydroxylated α-Al₂O₃(0001), with 15.3 bridging OH per nm², carrying the product of O–H* + CoCp₂ → O–Co(C₅H₅)* + CpH. As first prepared, its Co atom was bonded to one O and two OH of the face's own", "molecules": ["CoCp₂, bis(cyclopentadienyl)cobalt", "H₂O, water", "CpH, cyclopentadiene"], "series": [{"series": "on several surfaces: first CoCp₂ binds at X–H and loses Cp as CpH; and in this step H₂O replaces the grafted group's Cp with OH, releasing CpH", "what_changes": "the surface", "here": "hydroxylated α-Al₂O₃(0001), with 15.3 bridging OH per nm²"}, {"series": "on hydroxylated α-Al₂O₃(0001), with 15.3 bridging OH per nm²: first M(C₅H₅)₂ binds at O–H and loses Cp as CpH; and in this step H₂O replaces the grafted group's Cp with OH, releasing CpH", "what_changes": "the central atom M", "here": "Co"}], "method": {"slab": "The slab was cut from the bulk crystal, with 4 Al–O₃–Al layers, of which the lowest is held. Each outer Al was replaced by three H. Its back is bare and relaxed. The cell has r²SCAN+rVV10's own lattice constants. For this record DFT relaxed all but the 35 held atoms of the slab's 164 (Al₄₉CoC₅H₂₅O₈₄), in a periodic cell of 12.58 by 12.58 Å at 120° (1.37 nm²) that is 25 Å high.", "dft": "Plane-wave PAW DFT in our DFT code, with a cutoff of 540 eV (around which the plane waves fade out), the Γ point alone, Gaussian smearing of 0.01 eV and a dipole correction. Each gas is one molecule in a box, at the same cutoff. Structures were converged on r²SCAN+rVV10's own forces, to 0.03 eV/Å unless a doubt says otherwise, by our optimiser, in which a learned potential only chooses the next point. Each energy is then a single point with a search for lower electronic states, magnetic ones included. The values in HSE06-D3(BJ), rev-vdW-DF2, RPBE and ωB97M-V are such single points on r²SCAN+rVV10's structures, and not those methods' own minima or saddles. RPBE has no dispersion term, so can put a state that dispersion binds, as it does a large adsorbed molecule, far too high.", "search": "Paths were searched with the potential PET-MAD (PET-MAD-S 1.6, learned from r²SCAN without spin), with D3(BJ) added. From 6 choices of reacting atoms it relaxed 197 poses with the bonds half made, tried to climb from 30 of them to saddles, and drove the bonds from 20 other starts, and found 16 paths, repeats included. The choices were of these sorts: at the grafted Co, with the molecule's hydrogen going straight to the C₅H₅; at the grafted Co, with the molecule's proton passed on by an OH bonded to two Al; at the grafted Co, with the molecule's proton passed on by an OH bonded to two Al and one Co. A second learned potential made 142 further searches for saddles and relaxed 200 poses of the adsorbed gas. The path that is given began as the second potential's proposal. 6 of the lowest paths were then tried in DFT. The record gives one that runs downhill from the gas if there is one, and otherwise the lowest, preferring those without side reactions. Each saddle has a negative curvature in DFT, and was followed down on both sides. A lower path, or another reaction altogether, may exist. Any barrier between the gas and the path's start wasn't searched for in DFT. For the product, DFT also began from a like step's form, with this step's elements put in and relaxed on a learned potential.", "zero_point_terms": "They are harmonic, from the vibrations of 14 atoms at and around the reacting bonds, with all the others held. Each is for r²SCAN+rVV10's own states, and needn't suit a method whose value is between others.", "warnings": "The optimiser's points go through the program's interface for dynamics, which can warn of a trajectory's energy whenever the search jumps to an unrelated structure. A real change of electronic state at a given structure shows against its single point, and is then listed as a doubt."}, "known_errors": ["This sort of step missed our check against measurements. Against 4 measured apparent activation energies, of silanes with silica's OH and of water with Al–CH₃, with zero-point terms added, r²SCAN+rVV10 was off by 0.27 eV on average (31% of their mean size), and too low in 2. On the same structures the error was 0.26 eV (30%) in HSE06-D3(BJ), 0.28 eV (33%) in rev-vdW-DF2, 0.48 eV (56%) in RPBE. Of 5 differences over 0.3 eV between those cases, r²SCAN+rVV10 had the right sign in 3, and was off by 0.45 eV (55%) on average. One reference was measured in supercritical CO₂, and one is our slope through two measured rates. No barrier of a metal precursor, or on a nitride, was checked. As a rough test of energies, one molecule's ligand exchanges in r²SCAN+rVV10 released this share of a whole cycle's measured heat, which includes the film's condensation: 72% for Al₂O₃.", "In 97 random steps of this kind, searched with one potential, a second search with twice the tries found a path more than 0.1 eV lower, or one with no barrier, in 16, where barriers averaged 0.9 eV. Three slower ones hadn't ended, and neither search can find a mechanism that wasn't among its routes.", "On our structures, mostly of non-metals, VASP's single points repeated 133 of r²SCAN+rVV10's barriers to 0.008 eV on average (1% of their mean size), and 159 reaction energies to 0.012 eV (1%). A finer k-mesh moved such values by under 0.01 eV on average (under 1%), and by 0.17 eV at most.", "Energies are electronic ones, extrapolated to no smearing, with no zero-point, thermal or entropy terms and no spin–orbit coupling. They hold for this slab and coverage, and the slab's size wasn't varied for this case."], "doubts": ["Some of these results are doubtful; see the notes after them."], "reacting_bonds": {"site_and_mechanism": "at the grafted Co, with the molecule's hydrogen going straight to the C₅H₅", "bonds_to_form": ["H166–C155", "Co154–O165"], "bonds_to_break": ["O165–H166"], "bonds_free_to_break_or_stay": ["Co154–C155", "Co154–C156", "Co154–C157", "Co154–C158", "Co154–C159"]}, "outcome": "Two saddles were found on the path. The path's largest rise is from the adsorbed complex to the products apart.", "values": [{"quantity": "barrier", "definition": "The energy of saddle 2 less that of the adsorbed complex. It's the path's largest rise from a minimum to a later saddle. The path itself starts 0.52 eV above the latter, and no barrier between those two was calculated.", "eV": {"r²SCAN+rVV10": 1.19, "HSE06-D3(BJ)": 1.24, "rev-vdW-DF2": 1.2, "RPBE": 1.21, "ωB97M-V": 1.37}, "agreement": "The slab's 4 methods with dispersion span 0.18 eV, or 15% of r²SCAN+rVV10's value.", "zero_point_term_to_add_eV": {"r²SCAN+rVV10": -0.11}}, {"quantity": "saddle's energy from the gas", "definition": "The energy of saddle 2 less that of the reactants apart. It's negative where the saddle lies below the gas's level.", "eV": {"r²SCAN+rVV10": 0.49, "HSE06-D3(BJ)": 0.59, "rev-vdW-DF2": 0.56, "RPBE": 0.97, "ωB97M-V": 0.73}, "agreement": "The slab's 4 methods with dispersion agree on the sign, and span 0.24 eV, or 49% of r²SCAN+rVV10's value. RPBE, without dispersion, has the same sign as r²SCAN+rVV10.", "zero_point_term_to_add_eV": {"r²SCAN+rVV10": -0.02}}, {"quantity": "reverse barrier", "definition": "The energy of saddle 2 less that of the path's end. It's the largest such rise on the way back from the path's end.", "eV": {"r²SCAN+rVV10": 0.26, "HSE06-D3(BJ)": 0.16, "rev-vdW-DF2": 0.33, "RPBE": 0.36, "ωB97M-V": 0.27}, "agreement": "The slab's 4 methods with dispersion span 0.17 eV, or 65% of r²SCAN+rVV10's value.", "zero_point_term_to_add_eV": {"r²SCAN+rVV10": -0.12}}, {"quantity": "largest rise", "definition": "Each method's own largest rise from one state to a later one, between the reactants and the products, among the states that it calculated. In r²SCAN+rVV10 it's from the adsorbed complex to the products apart.", "eV": {"r²SCAN+rVV10": 1.62, "HSE06-D3(BJ)": 1.51, "rev-vdW-DF2": 1.44, "RPBE": 1.21, "ωB97M-V": 1.54}, "agreement": "The slab's 4 methods with dispersion span 0.18 eV, or 11% of r²SCAN+rVV10's value.", "zero_point_term_to_add_eV": {"r²SCAN+rVV10": -0.07}}, {"quantity": "adsorption energy", "definition": "The energy of the adsorbed complex less that of the reactants apart. It's negative where the gas binds, before it reacts. Only places near the reacting sites were searched.", "eV": {"r²SCAN+rVV10": -0.7, "HSE06-D3(BJ)": -0.65, "rev-vdW-DF2": -0.64, "RPBE": -0.24, "ωB97M-V": -0.64}, "agreement": "The slab's 4 methods with dispersion agree on the sign, and span 0.06 eV, or 9% of r²SCAN+rVV10's value. RPBE, without dispersion, has the same sign as r²SCAN+rVV10.", "zero_point_term_to_add_eV": {"r²SCAN+rVV10": 0.09}}, {"quantity": "reaction energy", "definition": "The energy of the products apart less that of the reactants apart. It's negative where the step releases energy. The surface after was relaxed from this path's end, and may not be in its lowest form.", "eV": {"r²SCAN+rVV10": 0.92, "HSE06-D3(BJ)": 0.86, "rev-vdW-DF2": 0.79, "RPBE": 0.38, "ωB97M-V": 0.9}, "agreement": "The slab's 4 methods with dispersion agree on the sign, and span 0.13 eV, or 14% of r²SCAN+rVV10's value. RPBE, without dispersion, has the same sign as r²SCAN+rVV10.", "zero_point_term_to_add_eV": {"r²SCAN+rVV10": 0.02}}, {"quantity": "reaction energy to the lowest product found", "definition": "The same equation's energy, to the lowest product found, which DFT relaxed from a form that this or a like step had reached. This case's series take this value. In it O113 is bonded to H134, Al109, Al99 and Co154; O132 is bonded to H147, Al106, Co154 and Al104; Co154 is bonded to O165, O121, O132 and O113; O165 is bonded to H167 and Co154. It's the lower of the two in r²SCAN+rVV10, but in RPBE the product of the plain reaction energy lies lower.", "eV": {"r²SCAN+rVV10": 0.8, "HSE06-D3(BJ)": 0.73, "rev-vdW-DF2": 0.8, "RPBE": 0.56, "ωB97M-V": 0.79}, "agreement": "The slab's 4 methods with dispersion agree on the sign, and span 0.07 eV, or 9% of r²SCAN+rVV10's value. RPBE, without dispersion, has the same sign as r²SCAN+rVV10."}, {"quantity": "reaction energy before anything leaves", "definition": "The energy of the path's end less that of the reactants apart.", "eV": {"r²SCAN+rVV10": 0.23, "HSE06-D3(BJ)": 0.42, "rev-vdW-DF2": 0.23, "RPBE": 0.61, "ωB97M-V": 0.46}, "agreement": "The slab's 4 methods with dispersion agree on the sign, and span 0.23 eV, or 100% of r²SCAN+rVV10's value. RPBE, without dispersion, has the same sign as r²SCAN+rVV10.", "zero_point_term_to_add_eV": {"r²SCAN+rVV10": 0.1}}, {"quantity": "desorption energy of what leaves", "definition": "The energy of the products apart less that of the path's end. It includes the surface's relaxation afterwards, and no barrier to it was searched for.", "eV": {"r²SCAN+rVV10": 0.68, "HSE06-D3(BJ)": 0.43, "rev-vdW-DF2": 0.57, "RPBE": -0.23, "ωB97M-V": 0.44}, "agreement": "The slab's 4 methods with dispersion agree on the sign, and span 0.25 eV, or 37% of r²SCAN+rVV10's value. RPBE, without dispersion, has the opposite sign to r²SCAN+rVV10.", "zero_point_term_to_add_eV": {"r²SCAN+rVV10": -0.07}}], "rate_constants": {"about": "log₁₀ of rates in s⁻¹ over one saddle at one site, by harmonic transition-state theory. Each takes its method's energies, and r²SCAN+rVV10's quantum vibrations of the atoms that the zero-point terms cover, with those under 50 cm⁻¹ raised to that. The spread is that of the methods with dispersion. It isn't the whole error, since tunnelling, other paths, anharmonic motion and the other atoms' entropy are left out. None is given where a barrier is too low for the theory, or from a molecule that the method binds by under 3kT. They haven't been checked against measurements, and aren't rates of growth or etching.", "tables": [{"of": "From the gas over saddle 2. It's for a free site and an ideal gas at 1 Torr, and holds while adsorbed molecules mostly desorb again. None is given where they would mostly fill the site. The products lie above this saddle, so the whole step can be far slower.", "rates": [{"celsius": 100, "log10_per_second": {"r²SCAN+rVV10": -4.1, "HSE06-D3(BJ)": -5.4, "rev-vdW-DF2": -5.0, "RPBE": -10.6, "ωB97M-V": -7.3}, "spread_in_decades": 3.2}, {"celsius": 200, "log10_per_second": {"r²SCAN+rVV10": -2.8, "HSE06-D3(BJ)": -3.8, "rev-vdW-DF2": -3.5, "RPBE": -8.0, "ωB97M-V": -5.4}, "spread_in_decades": 2.6}, {"celsius": 300, "log10_per_second": {"r²SCAN+rVV10": -2.0, "HSE06-D3(BJ)": -2.8, "rev-vdW-DF2": -2.5, "RPBE": -6.2, "ωB97M-V": -4.1}, "spread_in_decades": 2.1}, {"celsius": 400, "log10_per_second": {"r²SCAN+rVV10": -1.4, "HSE06-D3(BJ)": -2.1, "rev-vdW-DF2": -1.8, "RPBE": -5.0, "ωB97M-V": -3.1}, "spread_in_decades": 1.7}]}, {"of": "From the adsorbed complex over saddle 2. The molecule can desorb instead, so this doesn't rank gases by how readily they react. The products lie above this saddle, so the whole step can be far slower.", "rates": [{"celsius": 100, "log10_per_second": {"r²SCAN+rVV10": -2.3, "HSE06-D3(BJ)": -2.9, "rev-vdW-DF2": -2.4, "RPBE": -2.5, "ωB97M-V": -4.7}, "spread_in_decades": 2.4}, {"celsius": 200, "log10_per_second": {"r²SCAN+rVV10": 0.8, "HSE06-D3(BJ)": 0.3, "rev-vdW-DF2": 0.7, "RPBE": 0.6, "ωB97M-V": -1.1}, "spread_in_decades": 1.9}, {"celsius": 300, "log10_per_second": {"r²SCAN+rVV10": 2.8, "HSE06-D3(BJ)": 2.4, "rev-vdW-DF2": 2.7, "RPBE": null, "ωB97M-V": 1.2}, "spread_in_decades": 1.6}, {"celsius": 400, "log10_per_second": {"r²SCAN+rVV10": 4.2, "HSE06-D3(BJ)": 3.9, "rev-vdW-DF2": 4.2, "RPBE": null, "ωB97M-V": 2.9}, "spread_in_decades": 1.3}]}, {"of": "Backwards from the path's end over saddle 2. The molecule can desorb instead, so this doesn't rank gases by how readily they react.", "rates": [{"celsius": 100, "log10_per_second": {"r²SCAN+rVV10": 10.6, "HSE06-D3(BJ)": 11.9, "rev-vdW-DF2": 9.6, "RPBE": null, "ωB97M-V": 10.5}, "spread_in_decades": 2.3}, {"celsius": 200, "log10_per_second": {"r²SCAN+rVV10": 11.1, "HSE06-D3(BJ)": 12.1, "rev-vdW-DF2": 10.3, "RPBE": null, "ωB97M-V": 11.0}, "spread_in_decades": 1.8}, {"celsius": 300, "log10_per_second": {"r²SCAN+rVV10": 11.3, "HSE06-D3(BJ)": 12.2, "rev-vdW-DF2": 10.7, "RPBE": null, "ωB97M-V": 11.3}, "spread_in_decades": 1.5}, {"celsius": 400, "log10_per_second": {"r²SCAN+rVV10": 11.6, "HSE06-D3(BJ)": null, "rev-vdW-DF2": 11.0, "RPBE": null, "ωB97M-V": 11.5}}]}]}, "notes": ["HSE06-D3(BJ)'s values are less sure, since the program warned of the surface before the step and the adsorbed complex (dispersion reference change)."], "states": {"about": "All of these are r²SCAN+rVV10's, unless a key names another method. An atom's number is its place in the cell, and a bonded neighbour is any atom within about 1.3 times the sum of the covalent radii, which at a saddle can be a mere contact. Energies count from the surface before the step, with any arriving gas far away. An imaginary wavenumber is from DFT's curvature along a direction that the optimiser's model gave, so its size is a lower limit. Stiff vibrations are the harmonic ones above 1300 cm⁻¹, of the atoms around the reacting bonds alone. Atoms' moments are Hirshfeld's. A slab's gap and edges are those of the whole thin slab at its k-points, surface states and underside included, so they aren't the material's own. Where a molecule has no bound empty level, its LUMO is a state of its box. The dipole is the whole cell's, and is positive where its positive end is on top.", "in_order": [{"state": "the surface before the step", "is": "a minimum", "lengths_Å": {"Co154–C155": 2.17, "Co154–C156": 2.2, "Co154–C157": 2.3, "Co154–C158": 2.33, "Co154–C159": 2.24}, "bonded_neighbours_Å": {"Co154": "O121 1.90, O128 2.13, C155 2.17, C156 2.20, C159 2.24, C157 2.30, C158 2.33", "C155": "H160 1.08, C159 1.42, C156 1.42, Co154 2.17", "C156": "H161 1.08, C157 1.42, C155 1.42, Co154 2.20", "C157": "H162 1.08, C158 1.41, C156 1.42, Co154 2.30", "C158": "H163 1.08, C157 1.41, C159 1.42, Co154 2.33", "C159": "H164 1.08, C158 1.42, C155 1.42, Co154 2.24"}, "bader_charges_e": {"Co154": 1.21, "C155": -0.15, "C156": -0.15, "C157": -0.12, "C158": -0.11, "C159": -0.14}, "moments_muB": {"cell": 3.0, "Co154": 2.51}, "gap_eV": {"r²SCAN+rVV10": 1.82, "HSE06-D3(BJ)": 3.92}, "band_edges_from_the_vacuum_eV": {"r²SCAN+rVV10": {"highest_filled": -4.2, "lowest_empty": -2.38}, "HSE06-D3(BJ)": {"highest_filled": -5.06, "lowest_empty": -1.14}}, "dipole_e_Å": 0.36}, {"state": "the arriving gas", "is": "a molecule of H₂O", "lengths_Å": {"O165–H166": 0.96}, "stiff_vibrations_per_cm": [1642, 3811, 3913], "bonded_neighbours_Å": {"O165": "H166 0.96, H167 0.96", "H166": "O165 0.96"}, "bader_charges_e": {"O165": -1.13, "H166": 0.57}, "homo_lumo_gap_eV": {"r²SCAN+rVV10": 7.22, "HSE06-D3(BJ)": 7.97}}, {"state": "the adsorbed complex", "is": "a minimum off the path, the lowest that was found with the gas whole, which may lie at another site", "energy_eV": -0.7, "lengths_Å": {"O165–H166": 0.99, "H166–O133": 1.71, "O165–H145": 1.99}, "bonded_neighbours_Å": {"O133": "H148 0.97, Al107 1.84, Al105 1.93", "H145": "O126 0.96", "O165": "H167 0.96, H166 0.99", "H166": "O165 0.99"}, "bader_charges_e": {"O133": -1.47, "H145": 0.6, "O165": -1.23, "H166": 0.63, "sum over the atoms from the gas": -0.02}, "moments_muB": {"cell": 3.0, "Co154": 2.51}, "gap_eV": {"r²SCAN+rVV10": 1.82, "HSE06-D3(BJ)": 3.93}, "dipole_e_Å": 0.39}, {"state": "the path's start", "is": "a minimum", "energy_eV": -0.19, "lengths_Å": {"H166–C155": 2.91, "Co154–O165": 2.08, "O165–H166": 0.96, "Co154–C155": 2.85, "Co154–C156": 2.24, "Co154–C157": 2.12, "Co154–C158": 2.66, "Co154–C159": 3.06}}, {"state": "saddle 1", "is": "a saddle", "energy_eV": -0.06, "lengths_Å": {"H166–C155": 2.16, "Co154–O165": 2.1, "O165–H166": 0.98, "Co154–C155": 3.23, "Co154–C156": 2.67, "Co154–C157": 2.1, "Co154–C158": 2.43, "Co154–C159": 3.12}, "angles_deg": {"O165–H166–C155": 135, "Co154–C155–H166": 50, "H166–O165–Co154": 101, "C155–Co154–O165": 63, "C156–Co154–O165": 83, "C157–Co154–O165": 108, "C158–Co154–O165": 91, "C159–Co154–O165": 66}, "imaginary_wavenumber_per_cm": 29, "bonded_neighbours_Å": {"Co154": "O121 1.90, O128 2.07, O165 2.10, C157 2.10", "C155": "H160 1.08, C156 1.40, C159 1.41", "C156": "H161 1.08, C155 1.40, C157 1.42", "C157": "H162 1.08, C156 1.42, C158 1.43, Co154 2.10", "C158": "H163 1.08, C159 1.41, C157 1.43", "C159": "H164 1.08, C158 1.41, C155 1.41", "O165": "H167 0.97, H166 0.98, Co154 2.10", "H166": "O165 0.98"}, "bader_charges_e": {"Co154": 1.24, "C155": -0.1, "C156": -0.1, "C157": -0.21, "C158": -0.14, "C159": -0.1, "O165": -1.21, "H166": 0.6}, "moments_muB": {"cell": 3.0, "Co154": 2.57, "O121": 0.12}, "gap_eV": {"r²SCAN+rVV10": 1.97, "HSE06-D3(BJ)": 3.87}, "dipole_e_Å": 0.16}, {"state": "intermediate 1", "is": "a minimum", "energy_eV": -0.08, "lengths_Å": {"H166–C155": 2.02, "Co154–O165": 2.14, "O165–H166": 0.99, "Co154–C155": 3.34, "Co154–C156": 2.85, "Co154–C157": 2.14, "Co154–C158": 2.33, "Co154–C159": 3.09}}, {"state": "saddle 2", "is": "a saddle", "energy_eV": 0.49, "lengths_Å": {"H166–C155": 1.26, "Co154–O165": 1.94, "O165–H166": 1.4, "Co154–C155": 3.07, "Co154–C156": 2.58, "Co154–C157": 2.24, "Co154–C158": 2.66, "Co154–C159": 3.17}, "angles_deg": {"O165–H166–C155": 154, "Co154–C155–H166": 52, "H166–O165–Co154": 96, "C155–Co154–O165": 57, "C156–Co154–O165": 78, "C157–Co154–O165": 105, "C158–Co154–O165": 96, "C159–Co154–O165": 70}, "imaginary_wavenumber_per_cm": 695, "bonded_neighbours_Å": {"Co154": "O121 1.93, O165 1.94, O128 2.09, C157 2.24", "C155": "H160 1.09, H166 1.26, C159 1.46, C156 1.46", "C156": "H161 1.08, C157 1.39, C155 1.46", "C157": "H162 1.08, C156 1.39, C158 1.45, Co154 2.24", "C158": "H163 1.08, C159 1.37, C157 1.45", "C159": "H164 1.08, C158 1.37, C155 1.46", "O165": "H167 0.96, Co154 1.94", "H166": "C155 1.26"}, "bader_charges_e": {"Co154": 1.31, "C155": -0.16, "C156": -0.09, "C157": -0.15, "C158": -0.1, "C159": -0.05, "O165": -1.18, "H166": 0.37}, "moments_muB": {"cell": 3.0, "Co154": 2.6}, "gap_eV": {"r²SCAN+rVV10": 1.96, "HSE06-D3(BJ)": 4.47}, "dipole_e_Å": 0.33}, {"state": "the path's end", "is": "a minimum", "energy_eV": 0.23, "lengths_Å": {"H166–C155": 1.1, "Co154–O165": 1.85, "O165–H166": 2.15, "Co154–C155": 3.08, "Co154–C156": 2.26, "Co154–C157": 2.24, "Co154–C158": 2.99, "Co154–C159": 3.4}, "bonded_neighbours_Å": {"Co154": "O165 1.85, O121 1.95, O128 2.10, C157 2.24, C156 2.26", "C155": "H166 1.10, H160 1.10, C159 1.49, C156 1.50", "C156": "H161 1.08, C157 1.38, C155 1.50, Co154 2.26", "C157": "H162 1.08, C156 1.38, C158 1.46, Co154 2.24", "C158": "H163 1.08, C159 1.35, C157 1.46", "C159": "H164 1.08, C158 1.35, C155 1.49", "O165": "H167 0.96, Co154 1.85", "H166": "C155 1.10"}, "bader_charges_e": {"Co154": 1.32, "C155": 0.02, "C156": -0.12, "C157": -0.12, "C158": -0.05, "C159": -0.03, "O165": -1.18, "H166": 0.11}, "moments_muB": {"cell": 3.0, "Co154": 2.58, "O165": 0.17}, "gap_eV": {"r²SCAN+rVV10": 1.9, "HSE06-D3(BJ)": 3.96}, "dipole_e_Å": 0.44}, {"state": "the surface after the step", "is": "a minimum", "lengths_Å": {"Co154–O165": 1.8}, "stiff_vibrations_per_cm": [3849], "bonded_neighbours_Å": {"Co154": "O165 1.80, O121 1.89, O128 2.10, O114 2.19", "O165": "H167 0.96, Co154 1.80"}, "bader_charges_e": {"Co154": 1.28, "O165": -1.2}, "moments_muB": {"cell": 3.0, "Co154": 2.63, "O165": 0.16}, "gap_eV": {"r²SCAN+rVV10": 1.81, "HSE06-D3(BJ)": 4.35}, "band_edges_from_the_vacuum_eV": {"r²SCAN+rVV10": {"highest_filled": -4.14, "lowest_empty": -2.32}, "HSE06-D3(BJ)": {"highest_filled": -5.69, "lowest_empty": -1.34}}, "dipole_e_Å": 0.21}, {"state": "the leaving gas", "is": "a molecule of C₅H₆", "lengths_Å": {"H166–C155": 1.1}, "bonded_neighbours_Å": {"C155": "H166 1.10, H160 1.10, C159 1.50, C156 1.50", "C156": "H161 1.08, C157 1.35, C155 1.50", "C157": "H162 1.08, C156 1.35, C158 1.46", "C158": "H163 1.08, C159 1.35, C157 1.46", "C159": "H164 1.08, C158 1.35, C155 1.50", "H166": "C155 1.10"}, "bader_charges_e": {"C155": 0.02, "C156": -0.05, "C157": -0.04, "C158": -0.04, "C159": -0.05, "H166": 0.03}, "homo_lumo_gap_eV": {"r²SCAN+rVV10": 4.15, "HSE06-D3(BJ)": 5.0}}]}, "structures": {"about": "Positions in Å of the reacting groups and the atoms that hold them, with the vacuum along +z. The slab is periodic in its plane, so two bonded atoms may be printed a cell apart. The minima and saddles are r²SCAN+rVV10's.", "the path's start": "O121 0.65 4.29 12.60; O128 3.17 4.64 12.66; Co154 1.79 4.03 14.14; C155 2.56 3.54 16.83; C156 2.41 2.62 15.77; C157 1.01 2.55 15.44; C158 0.35 3.47 16.29; C159 1.30 4.06 17.15; H160 3.50 3.83 17.29; H161 3.18 1.93 15.44; H162 0.53 1.82 14.81; H163 -0.72 3.66 16.30; H164 1.09 4.80 17.91; O165 2.14 5.90 14.97; H166 1.53 6.03 15.71; H167 1.85 6.43 14.17", "saddle 1": "O121 0.65 4.31 12.57; O128 3.19 4.66 12.64; Co154 1.72 4.71 14.10; C155 1.82 4.51 17.32; C156 1.97 3.44 16.43; C157 0.87 3.43 15.53; C158 0.05 4.56 15.87; C159 0.63 5.20 16.98; H160 2.50 4.77 18.12; H161 2.76 2.70 16.46; H162 0.57 2.61 14.90; H163 -0.89 4.82 15.41; H164 0.24 6.07 17.49; O165 2.72 6.24 15.13; H166 2.32 6.16 16.02; H167 2.29 6.98 14.67", "saddle 2": "O121 0.66 4.34 12.60; O128 3.19 4.68 12.63; Co154 1.72 4.98 14.08; C155 1.58 4.78 17.15; C156 1.83 3.64 16.28; C157 0.76 3.47 15.42; C158 -0.25 4.45 15.79; C159 0.21 5.17 16.86; H160 2.00 4.84 18.14; H161 2.74 3.04 16.29; H162 0.63 2.68 14.69; H163 -1.19 4.60 15.27; H164 -0.31 5.99 17.33; O165 2.67 6.19 15.27; H166 2.17 5.66 16.46; H167 2.47 7.11 15.06", "the path's end": "O121 0.65 4.32 12.62; O128 3.18 4.66 12.66; Co154 1.72 4.86 14.16; C155 1.94 4.12 17.14; C156 2.20 3.43 15.84; C157 1.00 3.06 15.28; C158 -0.08 3.54 16.14; C159 0.45 4.14 17.22; H160 2.40 3.58 17.98; H161 3.18 3.08 15.54; H162 0.86 2.40 14.44; H163 -1.13 3.42 15.92; H164 -0.10 4.62 18.02; O165 2.18 6.24 15.30; H166 2.34 5.15 17.15; H167 2.22 7.05 14.78"}, "notes_on_the_results": {"doubts": ["As the surface before the step was relaxed, Co154–C155, Co154–C156 and Co154–C159 formed, so it may differ from its description.", "The path was built on another form of the surface, to which the potential relaxed it. In DFT that lies 0.17 eV above the prepared one, whose place it takes as the reference.", "The search met a form of the surface 0.17 eV below the one that it began from, and energies count from the lower. A state that doesn't share that form may be too high by about as much.", "The path's start lies 0.52 eV above the adsorbed complex. No path up to it was converged, so a higher saddle may lie there. Or a much easier way may start from that complex."]}, "run_times": ["search for the lowest product with the learned potential PET-MAD and D3(BJ), 2 runs (167 to 175 atoms): 748 to 847 s each on 16 vCPUs (AMD EPYC, Intel Xeon).", "first guesses at the step's saddles with the learned potential PET-MAD and D3(BJ), 2 runs (167 to 175 atoms): 563 to 795 s each on 16 vCPUs (AMD EPYC, Intel Xeon).", "relaxations with a learned potential, and not DFT, 3 runs (156 to 167 atoms): 19 to 60 s each on one shared H100.", "checks of the proposed structures with the learned potential PET-MAD and D3(BJ), 3 runs (167 to 175 atoms): 118 to 1,444 s each on 8 vCPUs (AMD EPYC, Intel Xeon).", "r²SCAN+rVV10 relaxation in our DFT code, with the learned potential PET-MAD choosing the steps, 19 runs (154 to 167 atoms): 35 to 2,000 s each on 16 vCPUs (AMD EPYC, Intel Xeon, Intel Xeon 6975P-C, Intel Xeon Platinum 8259CL).", "r²SCAN+rVV10 single point in our DFT code, with a search for lower electronic states, 24 runs (154 to 167 atoms): 46 to 474 s each on 16 vCPUs (AMD EPYC, AMD EPYC 9755, Intel Xeon, Intel Xeon 6975P-C).", "r²SCAN+rVV10 relaxation of a molecule in our DFT code, with the learned potential PET-MAD choosing the steps (21 atoms): 61 s on 16 vCPUs (AMD EPYC).", "r²SCAN+rVV10 single point of a molecule in our DFT code, with a search for lower electronic states (21 atoms): 43 s on 16 vCPUs (Intel Xeon).", "relaxations with the learned potential PET-MAD and D3(BJ), 2 runs (156 to 164 atoms): 173 to 201 s each on 16 vCPUs (AMD EPYC).", "search for the step's paths with the learned potential PET-MAD and D3(BJ) (167 atoms): 7,729 s on 16 vCPUs (Intel Xeon).", "searches for saddles and their ends with a learned potential, and not DFT, 3 runs (167 atoms): 32 to 852 s each on one shared H100.", "turning groups about their bonds, with no energies: 3 s on 4 vCPUs (AMD EPYC).", "r²SCAN+rVV10 relaxation of a molecule in our DFT code, with the learned potential PET-MAD choosing the steps, 3 runs (3 to 11 atoms): 12 to 69 s each on 8 vCPUs (AMD EPYC, Intel Xeon).", "r²SCAN+rVV10 single point of a molecule in our DFT code, with a search for lower electronic states, 3 runs (3 to 11 atoms): 15 to 57 s each on 8 vCPUs (AMD EPYC).", "r²SCAN+rVV10 search for saddles and their ends in our DFT code, with the learned potential PET-MAD choosing the steps, 3 runs (167 atoms): 2,968 to 27,501 s each on 16 vCPUs (AMD EPYC, Intel Xeon).", "rev-vdW-DF2 single point in our DFT code, with a search for lower electronic states, 2 runs (156 to 164 atoms): 139 to 215 s each on 16 vCPUs (AMD EPYC 9755, Intel Xeon 6975P-C).", "RPBE single point in our DFT code, with a search for lower electronic states, 2 runs (156 to 164 atoms): 117 to 221 s each on 16 vCPUs (AMD EPYC 9755, Intel Xeon).", "HSE06-D3(BJ) single point in our DFT code, with a search for lower electronic states (156 atoms): 24 s on one H100.", "ωB97M-V single point in our DFT code, with a search for lower electronic states (156 atoms): 54 s on one H100.", "rev-vdW-DF2 single point of a molecule in our DFT code, with a search for lower electronic states, 2 runs (3 to 11 atoms): 11 to 15 s each on 8 vCPUs (AMD EPYC).", "RPBE single point of a molecule in our DFT code, with a search for lower electronic states, 2 runs (3 to 11 atoms): 6 to 14 s each on 8 vCPUs (AMD EPYC, Intel Xeon).", "HSE06-D3(BJ) single point of a molecule in our DFT code, with a search for lower electronic states, 2 runs (3 to 11 atoms): 12 to 32 s each on 8 vCPUs (AMD EPYC, AMD EPYC 9755).", "ωB97M-V single point of a molecule in our DFT code, with a search for lower electronic states, 2 runs (3 to 11 atoms): 34 to 108 s each on 8 vCPUs (AMD EPYC, Intel Xeon).", "HSE06-D3(BJ) single point in our DFT code, with a search for lower electronic states (164 atoms): 1,056 s on 16 vCPUs (Intel Xeon).", "ωB97M-V single point in our DFT code, with a search for lower electronic states (164 atoms): 2,837 s on 16 vCPUs (Intel Xeon).", "rev-vdW-DF2 single points on 5 structures in our DFT code, with a search for lower electronic states (167 atoms): 410 s on 16 vCPUs (AMD EPYC).", "RPBE single points on 5 structures in our DFT code, with a search for lower electronic states (167 atoms): 411 s on 16 vCPUs (Intel Xeon 6975P-C).", "HSE06-D3(BJ) single points on 5 structures in our DFT code, with a search for lower electronic states (167 atoms): 3,496 s on 16 vCPUs (Intel Xeon).", "ωB97M-V single points on 5 structures in our DFT code, with a search for lower electronic states (167 atoms): 340 s on one H100.", "r²SCAN+rVV10 force constants by finite differences in our DFT code, 6 runs (156 to 167 atoms): 591 to 3,249 s each on 16 vCPUs (AMD EPYC, Intel Xeon).", "r²SCAN+rVV10 force constants by finite differences in our DFT code, 2 runs (3 to 11 atoms): 35 to 360 s each on 8 vCPUs (AMD EPYC, Intel Xeon)."]}